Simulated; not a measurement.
{"series": "Capture at the (+1/0) level of defects on a site of Si in orthorhombic Si₂N₂O", "what_changes": "the atom that is put in", "about": "These values are gathered from the members' own records, and the series may have further members that aren't given here. A pair of members is compared in the methods that have both. The methods disagree on it if two put it in opposite orders, each by more than any stated margin, and it's otherwise too close to tell if one is within that margin. Signs are counted likewise. A percentage is null where the mean size is within the margin. Agreement between methods doesn't show that they're right.", "quantities": [{"quantity": "the level above the valence band, in eV", "methods_and_checks": ["DFT, in supercells of 120 to 224 sites, with the screened hybrid HSE06, r²SCAN with 1/ε∞ of exact exchange (DD-r²SCAN), the middle-range hybrid HISS and plain r²SCAN. Each has its own band edges and its own curves, along the line between the two charges' minima. A small v is a vacancy. HSE06's levels passed their lab check, missing 55 measured ones, mostly in Si, Ge and GaN, by 0.13 eV on average (10% of the gap), while HISS's and r²SCAN's failed it. HSE06's differences within a host missed by 0.14 eV, nearly their own mean size, its only three in oxides were about 0.4 eV too shallow, and no gate oxide or silicon nitride was checked."], "members": [{"member": "v_Si", "HSE06": 1.23, "DD-r²SCAN": 2.17, "HISS": 1.71, "r²SCAN": 0.6}, {"member": "B_Si", "note": "Its own record has further notes. It's outside the gap in r²SCAN.", "HSE06": 0.26, "DD-r²SCAN": 1.14, "HISS": 0.71, "r²SCAN": -0.18}, {"member": "Al_Si", "note": "Its own record has further notes.", "HSE06": 0.04, "DD-r²SCAN": 0.89, "HISS": 0.46}, {"member": "P_Si", "note": "0 is never the stable charge.", "HSE06": 5.39, "DD-r²SCAN": 6.3, "HISS": 6.08, "r²SCAN": 4.61}, {"member": "Sc_Si", "HSE06": 0.08, "DD-r²SCAN": 0.92, "HISS": 0.5}, {"member": "V_Si", "HSE06": 1.61, "DD-r²SCAN": 2.07, "HISS": 1.66, "r²SCAN": 1.39}, {"member": "Cr_Si", "HSE06": 0.77, "HISS": 0.79, "r²SCAN": 0.59}, {"member": "Mn_Si", "HSE06": 1.02, "DD-r²SCAN": 1.32, "HISS": 1.08, "r²SCAN": 0.89}, {"member": "Fe_Si", "note": "Its own record has further notes.", "HSE06": 0.18, "DD-r²SCAN": 1.05, "HISS": 0.65}, {"member": "Co_Si", "HSE06": 0.14, "DD-r²SCAN": 1.27, "HISS": 0.75}, {"member": "Ni_Si", "note": "Its own record has further notes. It's outside the gap in r²SCAN.", "HSE06": 0.42, "DD-r²SCAN": 1.32, "HISS": 0.9, "r²SCAN": -0.07}, {"member": "Cu_Si", "note": "It's outside the gap in r²SCAN.", "HSE06": 0.53, "DD-r²SCAN": 1.44, "HISS": 1.04}, {"member": "Zn_Si", "note": "Its own record has further notes.", "HSE06": 0.55, "DD-r²SCAN": 1.44, "HISS": 1.02, "r²SCAN": 0.03}, {"member": "Sb_Si", "note": "Its own record has further notes.", "HSE06": 3.16, "DD-r²SCAN": 4.04, "HISS": 3.83, "r²SCAN": 2.39}, {"member": "Bi_Si", "HSE06": 1.9, "DD-r²SCAN": 2.72, "HISS": 2.49, "r²SCAN": 1.15}]}, {"quantity": "the mean of the two charges' relaxation energies, in eV", "methods_and_checks": ["DFT, in supercells of 120 to 224 sites, with the screened hybrid HSE06, r²SCAN with 1/ε∞ of exact exchange (DD-r²SCAN), the middle-range hybrid HISS and plain r²SCAN. Each has its own band edges and its own curves, along the line between the two charges' minima. A small v is a vacancy. These missed their lab check: 20 in HSE06, mostly in GaN, were too large by 0.17 eV on average (53% of their mean), as an offset and not a factor, though changes within a host were good to 28%."], "members": [{"member": "v_Si", "note": "r²SCAN's rests on an extended curve.", "HSE06": 1.08, "DD-r²SCAN": 1.16, "HISS": 1.17, "r²SCAN": 0.9}, {"member": "B_Si", "note": "Its own record has further notes. HSE06's and r²SCAN's rest on an extended curve.", "HSE06": 0.86, "DD-r²SCAN": 1.14, "HISS": 1.16, "r²SCAN": 0.47}, {"member": "Al_Si", "note": "Its own record has further notes. HSE06's, DD-r²SCAN's and HISS's rest on an extended curve.", "HSE06": 0.84, "DD-r²SCAN": 1.11, "HISS": 1.14}, {"member": "P_Si", "note": "0 is never the stable charge. HSE06's, DD-r²SCAN's, HISS's and r²SCAN's rest on an extended curve.", "DD-r²SCAN": 2.74}, {"member": "Sc_Si", "note": "HSE06's and HISS's rest on an extended curve.", "HSE06": 0.88, "DD-r²SCAN": 1.05}, {"member": "V_Si", "HSE06": 0.9, "HISS": 0.98, "r²SCAN": 0.82}, {"member": "Cr_Si", "HSE06": 0.83, "DD-r²SCAN": 0.83, "HISS": 0.9, "r²SCAN": 0.73}, {"member": "Mn_Si", "HSE06": 0.99, "DD-r²SCAN": 1.01, "HISS": 1.06, "r²SCAN": 0.88}, {"member": "Fe_Si", "note": "Its own record has further notes. HSE06's and r²SCAN's rest on an extended curve.", "HSE06": 0.66, "DD-r²SCAN": 0.93, "HISS": 0.92, "r²SCAN": 0.66}, {"member": "Co_Si", "note": "HSE06's rests on an extended curve.", "HSE06": 0.69, "DD-r²SCAN": 0.91, "HISS": 0.98}, {"member": "Ni_Si", "note": "Its own record has further notes. r²SCAN's rests on an extended curve.", "HSE06": 0.73, "DD-r²SCAN": 1.01, "HISS": 0.99, "r²SCAN": 0.49}, {"member": "Cu_Si", "note": "r²SCAN's rests on an extended curve.", "HSE06": 0.73, "r²SCAN": 0.47}, {"member": "Zn_Si", "note": "Its own record has further notes. r²SCAN's rests on an extended curve.", "HSE06": 0.79, "DD-r²SCAN": 1.02, "HISS": 1.05}, {"member": "Sb_Si", "note": "Its own record has further notes.", "HSE06": 1.73, "DD-r²SCAN": 1.91, "HISS": 1.94, "r²SCAN": 1.64}, {"member": "Bi_Si", "HSE06": 1.17, "DD-r²SCAN": 1.32, "HISS": 1.37, "r²SCAN": 1.0}]}, {"quantity": "the classical barrier to capturing a hole, in eV, where the level is in the gap and the curves give one under 2.5", "methods_and_checks": ["DFT, in supercells of 120 to 224 sites, with the screened hybrid HSE06, r²SCAN with 1/ε∞ of exact exchange (DD-r²SCAN), the middle-range hybrid HISS and plain r²SCAN. Each has its own band edges and its own curves, along the line between the two charges' minima. A small v is a vacancy. These missed their lab check: half of 16 in HSE06 were 0.12 to 2.3 eV where the measured activation energy is under 0.09, so a high one doesn't show that the real capture is slow."], "members": [{"member": "v_Si", "note": "DD-r²SCAN's and r²SCAN's rest on an extended curve.", "HSE06": 0.03, "HISS": 0.09, "r²SCAN": 0.01}, {"member": "B_Si", "note": "Its own record has further notes. DD-r²SCAN's rests on an extended curve.", "DD-r²SCAN": 0.0, "HISS": 0.04}, {"member": "Al_Si", "note": "Its own record has further notes. HSE06's and DD-r²SCAN's rest on an extended curve.", "DD-r²SCAN": 0.01}, {"member": "P_Si", "note": "0 is never the stable charge."}, {"member": "Sc_Si", "note": "HSE06's rests on an extended curve.", "DD-r²SCAN": 0.0, "HISS": 0.08}, {"member": "V_Si"}, {"member": "Cr_Si", "HSE06": 0.0, "DD-r²SCAN": 0.04, "HISS": 0.0, "r²SCAN": 0.0}, {"member": "Mn_Si", "note": "r²SCAN's rests on an extended curve.", "HSE06": 0.0, "DD-r²SCAN": 0.05, "HISS": 0.0, "r²SCAN": 0.0}, {"member": "Fe_Si", "note": "Its own record has further notes. DD-r²SCAN's and r²SCAN's rest on an extended curve.", "HSE06": 0.08, "DD-r²SCAN": 0.01, "HISS": 0.02}, {"member": "Co_Si", "note": "DD-r²SCAN's rests on an extended curve.", "DD-r²SCAN": 0.03, "HISS": 0.03}, {"member": "Ni_Si", "note": "Its own record has further notes. DD-r²SCAN's rests on an extended curve.", "HSE06": 0.03, "DD-r²SCAN": 0.05, "HISS": 0.0}, {"member": "Cu_Si", "note": "DD-r²SCAN's and HISS's rest on an extended curve.", "HSE06": 0.01, "DD-r²SCAN": 0.08, "HISS": 0.0}, {"member": "Zn_Si", "note": "Its own record has further notes. DD-r²SCAN's and r²SCAN's rest on an extended curve.", "HSE06": 0.02, "DD-r²SCAN": 0.06, "HISS": 0.0}, {"member": "Sb_Si", "note": "Its own record has further notes."}, {"member": "Bi_Si", "r²SCAN": 0.01}]}]}